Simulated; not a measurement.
{"formula": "In2Po5", "space_group": "C2/m", "property": "orbital make-up of the electronic states", "method": {"name": "r²SCAN+rVV10, with Löwdin's projections of the states", "program": "our DFT code", "known_error": "In our tests on 61 crystals, our DFT code and VASP agreed within 0.05 eV on a centre and 1 point on a share nine times in ten, but another choice of orbitals often changes a share by 10 to 60% of itself, and typically moves a centre by 0.1 eV, or by 0.3 for an early metal's d and 0.7 for a metal's p."}, "notes": ["Our DFT code projects the states on free atoms' orbitals, made orthogonal by Löwdin's method, and our own script averages over energy, so counts and shares are approximate.", "A shell's centre is the mean energy of the middle 80% of its filled states, over all its element's atoms, and its marks are the means around their 10% and 90% points. Its count includes its share of the bonds, so a formally empty shell has one too.", "Energies are from the valence-band top, and states are counted down to −17 eV. A shell may have gaps between its marks, so its centre is a mean and needn't be a level. Weight in a distant band can pull a mark far out, and the centre too.", "The shares of the highest filled and the lowest empty state are means over any states that are degenerate with them. Those within 0.3 eV can differ, since a flatter band nearby can outweigh that state.", "The rest of the states lies in shells that aren't named, such as most elements' outer s, or in no orbital, as between the atoms.", "These states are calculated without spin–orbit coupling, which would split In 5p and Po 6p, and could mix or swap the make-up of the band edges.", "The remaining notes are on the crystal's structure and ground state.", "Nearly all the compounds of Po from which the hull is built are copies of like elements' compounds, so a missing competing phase is likelier than usual.", "Without spin–orbit coupling, the gap in r²SCAN+rVV10 of a compound of Pb, Bi or Po can be far wider than the real one, as it is in PbTe and Bi₂Te₃.", "With spin–orbit coupling a gap in r²SCAN+rVV10 is usually too narrow, so it needn't be nearer the real one than the gap without."], "values": {"filled_shells": {"In 5s": {"electrons_per_atom": 1.2, "centre_eV": -5.4, "lower_mark_eV": -9.0, "upper_mark_eV": -3.0}, "In 5p": {"electrons_per_atom": 1.7, "centre_eV": -4.14, "lower_mark_eV": -12.9, "upper_mark_eV": -1.1}, "Po 6p": {"electrons_per_atom": 4.1, "centre_eV": -2.24, "lower_mark_eV": -4.8, "upper_mark_eV": -0.6}}, "shares_within_0.3_eV_of_the_valence_band_top_percent": {"Po 6p": 92, "In 5p": 3, "In 5s": 1, "the rest": 4}, "shares_within_0.3_eV_of_the_conduction_band_bottom_percent": {"Po 6p": 59, "In 5s": 30, "In 5p": 5, "the rest": 7}, "shares_of_the_highest_filled_state_percent": {"Po 6p": 92, "In 5p": 4, "In 5s": 2, "the rest": 3}, "shares_of_the_lowest_empty_state_percent": {"Po 6p": 57, "In 5s": 36, "In 5p": 3, "the rest": 5}}, "structure": {"cell": {"a": 13.767, "b": 4.483, "c": 10.175, "beta": 124.05}, "sites": [["In", "4i", 0.3825, 0, 0.597], ["Po", "2a", 0, 0, 0], ["Po", "4i", 0.1795, 0, 0.6248], ["Po", "4i", 0.3944, 0, 0.1084]], "relaxed_in": "r²SCAN+rVV10", "starting_structure": "a guess, made by putting other elements into another crystal's structure, with its cell estimated from like compounds, by learned potentials and a fit to DFT's volumes"}, "ground_state": {"method": "r²SCAN+rVV10", "program": "our DFT code", "energy_above_hull_meV_per_atom": 0, "magnetic_order": "none"}, "run_times": {"this_property": ["Our DFT code, r²SCAN+rVV10 single point with density of states (7 atoms, 7×7×7 k-mesh, 14×14×14 k-mesh for the density of states): 2.0 min on 16 vCPUs (Intel Xeon)."]}}